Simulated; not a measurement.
{"formula": "Mn3Cr4CmO12", "space_group": "Im-3", "property": "relaxed structure and formation energy", "method": {"name": "r²SCAN+U (U = 1.7 eV on Mn and 1 eV on Cr)", "program": "dft", "known_error": "On oxides and halides with a U in our tests, it missed measured formation enthalpies by 0.03 eV per atom and volumes by 1% on average."}, "notes": ["DFT took every step of the relaxation. No distortion of lower symmetry was looked for, except any that an order of spins or orbitals brings, so the crystal may be unstable against one.", "The values with spin–orbit coupling rest on a further run, with no atom moved and the spins started along c. All the others leave it out. With Pa to Cm we haven't tested the coupling's effect on the formation energy against measurement, and it can differ much between functionals and between programs.", "The hull is built from a list of measured and predicted phases of these elements, in the same method. Most of those were relaxed by a learned potential and then loosely by DFT, which in a few left the potential's cell as it was.", "The energies of the metals with a U, and of O₂, F₂ and Cl₂, each have a shift that is fitted to measured formation enthalpies.", "The density takes Cm's mass number as 247.", "Our list of phases has no other structure of this formula, so none was compared.", "Nearly all the compounds of Cm from which the hull is built are copies of like elements' compounds, so a missing competing phase is likelier than usual.", "Curium has no stable isotope, so this crystal is radioactive.", "In our tests on oxides, the gap in r²SCAN with a U missed measured ones by 0.5 eV on average, and was about as often too wide as too narrow.", "r²SCAN+U can choose the wrong magnetic order, or give one to a crystal that really has none."], "caution": "Some of these results are doubtful; see the notes after them.", "values": {"formation_energy_eV_per_atom": -2.438, "energy_above_hull_meV_per_atom": 2, "band_gap_eV": 1.55, "gap_is_direct": true, "least_direct_gap_eV": 1.55, "density_g_per_cm3": 6.65, "volume_Å3_per_atom": 10.13, "magnetic_order": "ferrimagnetic", "kind_of_order_is_decided_in_this_method": true, "net_moment_μB_per_formula_unit": 17.0, "formation_energy_with_spin_orbit_eV_per_atom": -2.432, "band_gap_with_spin_orbit_eV": 1.55, "dimensions_of_bonding": 3, "is_polar": false, "nearest_neighbours_Å": {"Mn–O": 1.93, "Cr–O": 1.98, "Cm–O": 2.62}, "neighbours": {"Mn": "8 O (4 at 1.93 and 4 at 2.79 Å) [MnO₄ square, angles 85 to 95°; 4 more O at 3.31 Å]", "Cr": "6 O at 1.98 Å [CrO₆ octahedron]", "Cm": "12 O at 2.62 Å [CmO₁₂ icosahedron]", "O": "2 Mn at 1.93 and 2.79 Å, 2 Cr at 1.98 Å and 1 Cm at 2.62 Å"}, "shortest_distances_of_other_pairs_Å": {"Mn–Cr": 3.2, "Cr–Cm": 3.2, "Mn–Mn": 3.7, "Mn–Cm": 3.7, "Cr–Cr": 3.7}, "lowest_mixture_of_other_formulas": [{"formula": "Mn2CmO5", "space_group": "Pbam", "share_of_atoms": 0.4, "formation_energy_eV_per_atom": -2.572, "structure_is_by_analogy": true}, {"formula": "MnCr2O4", "space_group": "Fd-3m", "share_of_atoms": 0.35, "formation_energy_eV_per_atom": -2.337, "structure_is_from": "the Materials Project"}, {"formula": "Cr2O3", "space_group": "R-3c", "share_of_atoms": 0.25, "formation_energy_eV_per_atom": -2.375, "structure_is_from": "the Materials Project"}], "energy_above_that_mixture_meV_per_atom": 2}, "structure": {"cell": {"a": 7.4}, "sites": [["Mn", "6b", 0, 0.5, 0.5], ["Cr", "8c", 0.25, 0.25, 0.25], ["Cm", "2a", 0, 0, 0], ["O", "24g", 0, 0.1754, 0.3073]], "relaxed_in": "r²SCAN+U (U = 1.7 eV on Mn and 1 eV on Cr)", "before_relaxation": {"source": "a guess, made by putting other elements into another crystal's structure, with its cell estimated from like compounds, by learned potentials and a fit to DFT's volumes", "space_group": "Im-3", "cell": {"a": 7.402}, "sites": [["Mn", "6b", 0, 0.5, 0.5], ["Cr", "8c", 0.25, 0.25, 0.25], ["Cm", "2a", 0, 0, 0], ["O", "24g", 0, 0.1766, 0.3075]]}}, "notes_on_the_results": {"notes": ["Through its 8 O, Mn shares edges with 4 Mn, 8 Cr and 2 Cm, and corners with 4 Cm. Through its 6 O, Cr shares faces with 2 Cm, edges with 6 Mn, and corners with 6 Cr (Cr–O–Cr 139°). Through its 12 O, Cm shares faces with 8 Cr, edges with 6 Mn, and corners with 12 Mn.", "The formation energy is relative to Mn's fitted energy, Cr's fitted energy, antiferromagnetic distorted double hcp Cm and O₂'s fitted energy.", "The relaxed crystal is itself among the listed phases, one built by analogy with a form of CeMn₃Cr₄O₁₂.", "Occupations of the d shells' natural orbitals, out of 1 for each spin, with U = 1 eV on Cr and 1.7 eV on Mn: Mn, majority 1.00 × 3, 0.97, 0.54 and minority 0.25, 0.09, 0.08, 0.05 × 2; Cr, majority 0.98, 0.97 × 2, 0.31 × 2 and minority 0.24 × 2, 0.11, 0.09 × 2.", "The electrons with a U may settle in several states, and this is the lowest that a search found in this cell.", "The band gap is direct, at Γ. Both edges of the gap belong to the majority spin."]}, "run_times": {"relaxation_and_ground_state": ["r²SCAN+U single point, 31 runs (spin-polarised): from 15 s (20 atoms, 3×3×3 k-mesh, light settings) to 1.9 min (40 atoms, 16 k-points, light settings) on 4 vCPUs (Intel Xeon), summing to 25 min.", "r²SCAN+U single point (40 atoms, 108 k-points, spin-polarised): 96 s on 16 vCPUs (Intel Xeon).", "r²SCAN+U search for the lowest filling of the orbitals, 2 runs (20 atoms, 3×3×3 k-mesh, spin-polarised, light settings): 14 to 73 s each on 4 vCPUs (Intel Xeon).", "r²SCAN+U relaxation, 2 runs (spin-polarised, 5 steps): 29 s (20 atoms, 4×4×4 k-mesh) and 49 s (40 atoms, 3×3×3 k-mesh) on 16 vCPUs (AMD EPYC).", "r²SCAN+U single point with band energies (20 atoms, 6×6×6 k-mesh, bands at 24 k-points, spin-polarised): 29 s on 16 vCPUs (Intel Xeon).", "r²SCAN+U single point with band energies, 2 runs (20 atoms, spin-polarised): 22 s (3×3×3 k-mesh, bands at 9 k-points) and 65 s (6×6×6 k-mesh, bands at 2 k-points) on 4 vCPUs (Intel Xeon).", "r²SCAN+U+SOC single point with band energies (20 atoms, 3×3×3 k-mesh, bands at 9 k-points): 96 s on 16 vCPUs (Intel Xeon).", "Together these used 3.2 vCPU-hours."]}}